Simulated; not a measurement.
{"formula": "PdPt14Cu", "space_group": "Amm2", "property": "orbital make-up of the electronic states", "method": {"name": "r²SCAN, with Löwdin's projections of the states", "program": "our DFT code", "known_error": "In our tests on 61 crystals, our DFT code and VASP agreed within 0.05 eV on a centre and 1 point on a share nine times in ten, but another choice of orbitals often changes a share by 10 to 60% of itself, and typically moves a centre by 0.1 eV, or by 0.3 for an early metal's d and 0.7 for a metal's p."}, "notes": ["Our DFT code projects the states on free atoms' orbitals, made orthogonal by Löwdin's method, and our own script averages over energy, so counts and shares are approximate.", "A shell's centre is the mean energy of the middle 80% of its filled states, over all its element's atoms, and its marks are the means around their 10% and 90% points. Its count includes its share of the bonds, so a formally empty shell has one too.", "Energies are from the Fermi level, and states are counted down to −12 eV. A shell may have gaps between its marks, so its centre is a mean and needn't be a level. Weight in a distant band can pull a mark far out, and the centre too.", "Densities of states are of both spins, and are converged to about 5%, except beside narrow peaks and in dips. Those at the Fermi level are averaged over about 0.1 eV, so beside a steep edge they take in its tail.", "The rest of the states lies in shells that aren't named, such as most elements' outer s, or in no orbital, as between the atoms. Most metals' empty p shells aren't projected on, so their neighbours' counts and shares take in part of that weight.", "These states are calculated without spin–orbit coupling, which would split Pt 5d."], "values": {"filled_shells": {"Pd 4d": {"electrons_per_atom": 9.3, "centre_eV": -2.85, "lower_mark_eV": -5.4, "upper_mark_eV": -0.6}, "Pt 5d": {"electrons_per_atom": 8.9, "centre_eV": -3.38, "lower_mark_eV": -6.1, "upper_mark_eV": -0.6}, "Cu 3d": {"electrons_per_atom": 9.8, "centre_eV": -2.0, "lower_mark_eV": -3.7, "upper_mark_eV": -0.7}}, "states_at_the_fermi_level_per_eV_per_atom": 1.53, "mean_states_per_eV_per_atom_in_ranges_from_the_fermi_level": {"−1.5 to 0 eV": 1.41, "−0.3 to 0 eV": 1.55, "0 to 0.3 eV": 1.4, "0 to 1.5 eV": 0.54}, "shares_at_the_fermi_level_percent": {"Pt 5d": 88, "Pd 4d": 6, "Cu 3d": 1, "the rest": 5}, "states_at_the_fermi_level_per_eV_per_atom_of_its_element": {"Pd 4d": 1.38, "Pt 5d": 1.54, "Cu 3d": 0.33}}, "structure": {"cell": {"a": 9.224, "b": 5.492, "c": 9.538}, "sites": [["Pd", "2a", 0, 0, 0], ["Pt", "2b", 0.5, 0, 0.1738], ["Pt", "2b", 0.5, 0, 0.6731], ["Pt", "4c", 0.2434, 0, 0.3391], ["Pt", "4c", 0.2488, 0, 0.8378], ["Pt", "4d", 0, 0.2488, 0.75], ["Pt", "4e", 0.5, 0.2495, 0.4238], ["Pt", "8f", 0.2453, 0.2485, 0.5874], ["Cu", "2a", 0, 0, 0.5012]], "relaxed_in": "r²SCAN", "starting_structure": "a calculated one from the Alexandria database"}, "ground_state": {"method": "r²SCAN", "program": "our DFT code", "energy_above_hull_meV_per_atom": 40, "magnetic_order": "none"}, "notes_on_the_results": {"notes": ["Within 1.5 eV of the Fermi level the density of states, per eV and atom and averaged over about 0.1 eV, is highest (1.62) at −0.30 eV. Within 1.5 eV of the Fermi level it is lowest (0.25) at +1.15 eV."]}, "run_times": {"this_property": ["Our DFT code, r²SCAN single point with density of states (16 atoms, 256 k-points, 1,372-point k-mesh for the density of states): 3.0 min on 16 vCPUs (Intel Xeon)."]}}